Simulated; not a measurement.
{"formula": "Sr4In2N", "space_group": "I4_1/amd", "property": "thermal expansion", "method": {"name": "harmonic phonons by finite displacements in r²SCAN", "program": "Our DFT code for the forces and phonopy 4.13 for the interpolation, with our own scripts for the force constants and sums", "known_error": "In our tests of r²SCAN, 11 of 136 crystals with a measured structure had an imaginary mode, and in 7 crystals whose lowest mode was at 20i to 73i cm⁻¹, VASP's lay within 9 cm⁻¹ of it."}, "notes": ["The electrons are smeared by 0.15 eV, which weakens any anomaly that comes from the Fermi surface.", "In a metal an imaginary mode can depend on the functional: in our test on a compound without moments, one of about 70i cm⁻¹ in r²SCAN was a real 75 in PBEsol.", "The k-points can move a metal's low modes far: in our tests a denser mesh raised one by half in one metal, and made a large imaginary one real in another.", "Wavevectors q are in the reciprocal axes of the conventional cell."], "values": {"mean_linear_expansion_at_300_K_1e-6_per_K": null}, "structure": {"origin_choice": 2, "cell": {"a": 5.237, "c": 30.694}, "sites": [["Sr", "8e", 0, 0.25, 0.1253], ["Sr", "8e", 0, 0.25, 0.793], ["In", "8e", 0, 0.25, 0.2835], ["N", "4a", 0, 0.75, 0.125]], "relaxed_in": "r²SCAN", "starting_structure": "a calculated one from the Materials Project"}, "ground_state": {"method": "r²SCAN", "program": "our DFT code", "energy_above_hull_meV_per_atom": 0, "magnetic_order": "none"}, "notes_on_the_results": {"notes": ["No expansion was calculated, since the quasi-harmonic approximation needs every phonon to be real.", "There are imaginary modes at 1 of the 4 wavevectors that were calculated. The lowest calculated mode is 13i cm⁻¹ at q = (1/2, 1/2, 0). It has 99% of its kinetic energy on Sr, and moves the atoms mostly perpendicular to c. Sr moves furthest. So the crystal, as calculated, would probably distort at 0 K, unless zero-point motion prevents it. Heat can make such a structure stable, which harmonic phonons can't show."]}, "run_times": {"this_property": ["Our DFT code, r²SCAN single point, 35 runs (spin-polarised): from 21 s (14 atoms, 200 k-points) to 8.2 min (28 atoms, 100 k-points) on 16 vCPUs (AMD EPYC), summing to 2.9 h.", "Our DFT code, r²SCAN single point, 10 runs (28 atoms, 400 k-points, spin-polarised): 11 to 14 min each on 32 vCPUs (AMD EPYC), summing to 2.1 h.", "phonopy, phonon spectrum and thermal properties from given force constants (14 atoms): 2 s on 4 vCPUs (AMD EPYC).", "phonopy, phonon density of states from given force constants (14 atoms): 2 s on 4 vCPUs (AMD EPYC).", "Together these used 112 vCPU-hours."]}}